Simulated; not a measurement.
{"formula": "TaAu5", "space_group": "P4/mmm", "property": "Bader charges", "method": {"name": "r²SCAN, with Bader's analysis of the density", "program": "our DFT code", "known_error": "In our tests on over 100 crystals, our DFT code's and VASP's mean charges of an element differed by 0.01 e in the median, and by about 0.3 e at most, in perchlorates, where our DFT code's match a calculation with all the electrons."}, "notes": ["Sites are numbered by element in the order of the structure's list, and are given only where an element's atoms differ by 0.05 e or more.", "A Bader charge is not an oxidation state: in a salt it's usually smaller, and in an alloy it also counts how the atoms share the space.", "Our own script averages the atoms' charges, and gives any maximum of the density on a bond between two like atoms of a non-metal or metalloid to those atoms.", "Electrons between the atoms, as in an electride, count as an atom's unless the density has a maximum there.", "The values leave out spin–orbit coupling."], "values": {"mean_charges_e": {"Ta": 1.25, "Au": -0.25}, "charges_of_unlike_sites_e": {"Au1": 0.0, "Au2": -0.06, "Au3": -0.56}, "mean_basin_volumes_Å3": {"Ta": 14.0, "Au": 18.2}}, "structure": {"cell": {"a": 2.935, "c": 12.18}, "sites": [["Ta", "1a", 0, 0, 0], ["Au", "1d", 0.5, 0.5, 0.5], ["Au", "2g", 0, 0, 0.3322], ["Au", "2h", 0.5, 0.5, 0.1604]], "relaxed_in": "r²SCAN", "starting_structure": "a calculated one from the Alexandria database"}, "ground_state": {"method": "r²SCAN", "program": "our DFT code", "energy_above_hull_meV_per_atom": 4, "magnetic_order": "none"}, "run_times": {"this_property": ["Our DFT code, r²SCAN single point with Bader charges (6 atoms, 864 k-points): 19 s on 4 vCPUs (AMD EPYC)."]}}